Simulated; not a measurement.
{"formula": "Ag3HfF7", "space_group": "Cm", "property": "point defect", "of": {"defect": "Hf vacancy"}, "method": {"name": "r²SCAN supercell at one k-point, searched from several starting structures in PBEsol, corrected for its size, and set against HSE06's band edges", "program": "VASP 6.6.1, with our DFT code for the band edges and the permittivity, and pydefect 0.10.1 for the correction"}, "notes": ["Charges from +2 to −4 were calculated, in a supercell of 55 atoms whose images lie 9.6 Å apart. There, at one mean-value k-point, away from Γ, VASP relaxed 26 defect structures with PBEsol, and then, with r²SCAN, the best at each charge that the defect held. A relaxation stops, often at its first step in the second functional, once it is predicted to gain under 4 meV more in the first or 8 meV in the second, and that gain is counted. One that runs out of steps may have up to 50 meV left. The size correction (after Kumagai and Oba) uses a static permittivity of 7 to 35 by axis.", "The band edges are HSE06's, by our DFT code, 3.5 eV apart. Aligned by the mean electrostatic potential, HSE06's valence-band top lies 1.05 eV below r²SCAN's, and its conduction-band bottom 0.47 eV above r²SCAN's, whose gap is 1.97 eV with the supercell's settings. These values leave out spin–orbit coupling, which narrows the ground state's gap by 0.09 eV. Unless it is said below, a deep level stays put while those edges move, so its depth changes by that edge's shift.", "The remaining notes are on the crystal's structure and ground state.", "r²SCAN puts Cu's and Ag's filled d levels too high, so such a compound's gap is typically 1 to 2 eV too narrow, and can close."], "caution": "Some of these results are doubtful; see the notes after them.", "values": {"stable_charges": null, "transition_levels": null, "formation_energy_with_fermi_level_at_valence_band_top_eV": null, "formation_energy_with_fermi_level_in_mid_gap_eV": null}, "structure": {"cell": {"a": 7.723, "b": 7.587, "c": 6.26, "beta": 119.99}, "sites": [["Ag", "2a", 0, 0, 0], ["Ag", "4b", 0.0086, 0.2142, 0.6043], ["Hf", "2a", 0.5547, 0, 0.1056], ["F", "2a", 0.3402, 0, 0.2049], ["F", "2a", 0.6288, 0, 0.8291], ["F", "2a", 0.8664, 0, 0.2779], ["F", "4b", 0.1432, 0.2883, 0.3343], ["F", "4b", 0.364, 0.1878, 0.8619]], "relaxed_in": "r²SCAN", "starting_structure": "a calculated one from the Alexandria database"}, "ground_state": {"method": "r²SCAN", "program": "our DFT code", "energy_above_hull_meV_per_atom": 14, "magnetic_order": "none"}, "notes_on_the_results": {"notes": ["The defect's levels aren't settled, since at a charge of −2 and −4 the whole cell rearranged. Started from the same rearrangement, the perfect supercell gains nothing that matters in PBEsol, so the rearrangement is the defect's own, and reaches too far for this cell.", "These further numbers aren't settled. States at a charge of −2 and −4 aren't counted, since the whole cell rearranged. If they are counted, then by r²SCAN's own states, at −2 and −4, (−2/−4) lies 1.11 eV below the conduction-band bottom. The formation energy in mid-gap is then 1.36 eV, under the conditions of growth that favour the defect most."], "on_the_method": {"known_error": "This sort of defect wasn't checked systematically, but donors' levels deeper than 0.1 eV were 0.4 eV from measured ones on average, and anion vacancies' 0.6 eV; formation energies were 0.5 eV off for Schottky and Frenkel pairs, nearly all in halides, and a like calculation of neutral oxygen vacancies was 0.8 eV off."}}, "run_times": {"this_property": ["Our DFT code, r²SCAN single point (11 atoms, 60 k-points): 12 s on 4 vCPUs (AMD EPYC).", "Our DFT code, HSE06 single point with band energies (11 atoms, 60 k-points, bands at 3 k-points): 76 s on 16 vCPUs (AMD EPYC).", "Our DFT code, r²SCAN single point with band energies (11 atoms, 128 k-points, bands at 4 k-points): 19 s on 4 vCPUs (AMD EPYC).", "Our DFT code, r²SCAN DFPT Γ-point phonons, permittivity and Born charges with their ground state (11 atoms, 100 k-points, further k-points of its own for the field's response): 63 s on 16 vCPUs (AMD EPYC).", "pydefect, finite-size charge corrections, 29 runs: 2 to 5 s each on 4 vCPUs, summing to 73 s.", "Its runs, timed or not, include those on the perfect crystal, and any on an element, but not those behind its hull of competing phases."]}}